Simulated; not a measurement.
{"formula": "YB", "space_group": "P4/mmm", "property": "magnetic moments under pressure", "method": {"name": "r²SCAN, from cells of slightly less and more volume with the shape and atoms relaxed, at 0 K", "program": "dft", "known_error": "In our tests of r²SCAN on three strongly magnetic metals, the net moment's fall with pressure was within 12% of the measured one in two of them, but three times too small in YFe₂, and in 29 crystals whose d ln m/d ln V was 1 or more, another meta-GGA found no magnetic order in half, and typically differed by a factor of two in the rest."}, "notes": ["The remaining notes are on the crystal's structure and ground state.", "r²SCAN can give a metal moments that are too large, or that the real one lacks, and can choose the wrong order."], "values": {"log_moment_slope_with_log_volume": 0.97, "hydrostatic_bulk_modulus_GPa": 70.6}, "structure": {"cell": {"a": 9.51, "c": 3.273}, "sites": [["Y", "4j", 0.332, 0.332, 0], ["Y", "4m", 0.2932, 0, 0.5], ["B", "4n", 0.0952, 0.5, 0], ["B", "4o", 0.1792, 0.5, 0.5]], "relaxed_in": "r²SCAN", "starting_structure": "a calculated one from the Alexandria database"}, "ground_state": {"method": "r²SCAN", "program": "dft", "energy_above_hull_meV_per_atom": 97, "magnetic_order": "ferromagnetic"}, "notes_on_the_results": {"notes": ["With 2% less and more volume (steps of 0.02 in ln V), and the shape and atoms relaxed, in the same magnetic order, the pressure changes by +1.47 and −1.36 GPa, which is a bulk modulus of 70.6 GPa. Each 1% of volume changes a by 0.38% and c by 0.24%.", "The integral of the spin density's size, which is 0.20 μB per atom, changes by −2.18% when squeezed and by +1.72% when stretched, so d ln m/d ln V is 0.97. The net moment changes by −0.005 and +0.005 μB per formula unit.", "The remaining notes are on the crystal's structure and ground state.", "Another structure of this formula, one from Alexandria in space group Cmcm, lies 79 meV per atom below the crystal."]}, "run_times": {"this_property": ["r²SCAN relaxation in a fixed cell, 5 runs (16 atoms, 288 k-points, spin-polarised): from 41 s (5 steps) to 64 s (4 steps) on 16 vCPUs, summing to 4.3 min."]}}